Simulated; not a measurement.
{"material": "TaNi₃ on BP(110)", "family": "metallic compounds on III–V and II–VI semiconductors", "design": {"semiconductor": "BP", "face": "(110)", "contact": "TaNi3"}, "name": "TaNi₃ on BP(110)", "semiconductor": "BP", "semiconductor_face": "(110)", "contact": "TaNi3", "contact_structure": "relaxed from COD 1522612", "contact_space_group": "I4/mmm", "spin": "none, so any magnetic order is left out", "terminating_element": null, "segregated_element": null, "method": "Periodic cells of alternating semiconductor and contact, each with two interfaces and its own orientation of the contact, which takes the strain. The learned potential PET-MAD chose each cell's endings and arrangement. Our DFT code then relaxed all but the semiconductor's middle in r²SCAN (PAW, 480 eV). A barrier joins r²SCAN's Fermi level to the bulk's HSE06 band edges through the electrostatic potential in that middle, with spin–orbit coupling in the valence edge. It and the interface energy are means of the cell's two interfaces. The interface energy is against the bulk semiconductor and the strained contact, whose strain energy is the learned potential's, at the chemical potentials given, which are in the middle of any range that is left free, and against the pure element for any added atoms. That with no reservoir has each cell at the potentials that favour it least, of those that the two crystals allow. A relaxation has settled once its forces are under 0.12 eV/Å and the next step promises under 0.03 eV, or once they are under 0.35 eV/Å and two steps have gained under 0.03 eV.", "check_against_measurements": {"summary": "This method failed its comparison with measurements on such contacts. Against 47 published barriers of cleanly laid contacts on III–V crystals, nearly all pure metals and two on an antimony-covered face, it was 0.30 eV off (root mean square), and 0.19 eV too low on average. The difference between two contacts on one crystal was 0.22 eV off, which is worse than the 0.17 eV of predicting none, though the difference between two semiconductors under one metal did beat that. These compounds, the ordered alloys and interface energies are unchecked. So these values are this method's, and aren't known to be a real contact's.", "properties": {}}, "notes": ["with one cell, the barrier is that of the arrangement found, and another search could give a different one", "every interface is clean and at 0 K; the search lets the outer 3 to 4 Å of each crystal mix, which for a reactive metal can take up most or all of the contact, as that may be only 11 Å thick", "the search is short and can miss the lowest arrangement, and the barriers have no image lowering or band bending", "the k-mesh is shifted to leave out the zone's centre, so states at a band's very edge aren't sampled; a negative barrier means that the Fermi level lies in the band, and its size is rough", "VASP supplied the band edges' small steps from the k-mesh to the true extrema, and the spin–orbit shift"], "electron_barrier_eV": 1.36, "hole_barrier_eV": 0.58, "hse06_band_gap_eV": 1.95, "interface_energy_J_per_m2": 1.9, "interface_energy_with_no_reservoir_J_per_m2": 2.23, "values_are": "means over the cells", "cells_without_a_result": 0, "barrier_standard_error_eV": 0.14, "barrier_standard_error_is": "from the 0.14 eV by which such a contact's cells usually scatter", "chemical_potentials_against_the_elements_eV": {"B": -0.48, "P": -0.48, "Ta": -0.68, "Ni": -0.23}, "cells": [{"contact_face": "(001)", "contact_strains_percent": [-0.4, -6.2], "area_angstrom2": 72.6, "formula": "B60Ni65P61Ta18", "electron_barrier_eV": 1.36, "hole_barrier_eV": 0.58, "interface_energy_J_per_m2": 1.9, "k_mesh": [4, 4, 1], "largest_force_eV_per_angstrom": 0.118, "relaxation_settled": true, "thickest_mixed_layer_angstrom": 0.0, "contact_atoms": 83, "contact_atoms_over_3.6_angstrom_from_the_semiconductors": 56, "structure_from_the_learned_potential": {"lattice_angstrom": [[-6.409, 4.532, 0.0], [-3.205, -9.064, 0.0], [1.437, 2.471, 32.698]], "species": ["Ta", "Ni", "Ta", "Ni", "Ta", "Ta", "Ta", "Ni", "Ta", "Ni", "Ni", "Ni", "Ni", "Ni", "Ni", "Ni", "Ni", "Ni", "Ni", "Ni", "Ni", "Ni", "Ni", "P", "B", "P", "B", "P", "P", "B", "P", "B", "P", "B", "P", "P", "P", "P", "B", "P", "B", "B", "B", "B", "B", "P", "B", "P", "B", "P", "B", "P", "B", "P", "B", "P", "B", "P", "B", "P", "B", "P", "B", "P", "B", "P", "B", "P", "B", "P", "B", "P", "B", "P", "B", "P", "B", "P", "B", "P", "B", "P", "B", "P", "B", "P", "B", "P", "B", "P", "B", "P", "B", "P", "B", "P", "B", "P", "B", "P", "B", "P", "B", "P", "B", "P", "B", "P", "B", "P", "B", "P", "B", "P", "B", "P", "B", "P", "B", "P", "B", "P", "B", "P", "B", "P", "B", "B", "B", "B", "P", "P", "P", "P", "B", "P", "P", "P", "P", "B", "B", "B", "B", "P", "Ni", "Ni", "Ni", "Ni", "Ni", "Ni", "Ni", "Ni", "Ni", "Ni", "Ni", "Ni", "Ni", "Ni", "Ni", "Ni", "Ni", "Ni", "Ta", "Ta", "Ta", "Ta", "Ta", "Ta", "Ni", "Ni", "Ni", "Ni", "Ni", "Ni", "Ni", "Ni", "Ni", "Ni", "Ni", "Ni", "Ni", "Ni", "Ni", "Ni", "Ni", "Ni", "Ta", "Ta", "Ta", "Ta", "Ta", "Ta", "Ni", "Ni", "Ni", "Ni", "Ni", "Ni", "Ni", "Ni", "Ni", "Ni", "Ni", "Ni"], "cartesian_positions_angstrom": [[-7.78, 0.147, -12.681], [-3.865, -3.594, -12.671], [-4.488, 1.574, -12.58], [-5.341, -0.661, -12.584], [-4.568, -5.879, -12.544], [-9.325, -4.392, -12.531], [-6.245, -2.892, -12.545], [-8.611, -2.103, -12.552], [-2.892, -1.436, -12.501], [-2.078, 0.855, -12.486], [-6.964, -5.186, -12.484], [-6.856, 2.353, -12.324], [-7.215, -1.326, -10.73], [-3.043, -4.617, -10.702], [-4.722, -2.065, -10.689], [-6.035, -6.743, -10.677], [-3.498, 0.047, -10.652], [-5.146, 3.079, -10.617], [-7.788, -3.636, -10.589], [-1.13, -0.518, -10.584], [-3.644, -7.193, -10.576], [-5.451, -4.357, -10.585], [-5.835, 0.682, -10.521], [-1.468, -3.079, -10.478], [-8.003, -2.271, -8.87], [-6.424, -5.606, -8.856], [-4.811, -6.783, -8.825], [-3.23, -1.134, -8.823], [-3.187, -5.675, -8.819], [-4.841, 2.28, -8.78], [-6.332, -1.15, -8.781], [-1.609, -2.198, -8.742], [-6.424, 3.431, -8.74], [-4.786, -2.283, -8.694], [-7.994, -3.38, -7.256], [-1.616, 1.136, -7.248], [-4.804, 1.139, -7.23], [-1.604, -3.407, -7.21], [-3.215, 0.011, -7.213], [-4.791, -3.446, -7.198], [-6.413, -4.516, -7.194], [-6.406, 0.027, -7.202], [-3.19, -4.542, -7.188], [-3.194, -9.012, -7.191], [-4.802, -2.274, -5.607], [-6.413, -5.67, -5.612], [-4.808, 2.269, -5.612], [-6.402, -1.13, -5.614], [-1.6, -2.261, -5.611], [-3.198, -5.678, -5.606], [-4.811, -6.802, -5.621], [-3.207, -1.131, -5.614], [-8.001, -2.265, -5.619], [-6.405, 3.412, -5.611], [-3.205, 0.0, -4.006], [-4.807, -3.399, -4.006], [-6.409, -4.532, -4.006], [-4.807, 1.133, -4.006], [0.0, 0.0, -4.006], [-1.602, -3.399, -4.006], [-3.205, -4.532, -4.006], [-1.602, 1.133, -4.006], [-6.409, 0.0, -4.006], [-8.012, -3.399, -4.006], [-4.807, -6.798, -2.403], [-3.205, -1.133, -2.403], [-4.807, -2.266, -2.403], [-6.409, -5.665, -2.403], [-8.012, -2.266, -2.403], [-6.409, 3.399, -2.403], [-1.602, -2.266, -2.403], [-3.205, -5.665, -2.403], [-4.807, 2.266, -2.403], [-6.409, -1.133, -2.403], [-3.205, -4.532, -0.801], [-1.602, 1.133, -0.801], [-3.205, 0.0, -0.801], [-4.807, -3.399, -0.801], [-6.409, 0.0, -0.801], [-8.012, -3.399, -0.801], [0.0, 0.0, -0.801], [-1.602, -3.399, -0.801], [-6.409, -4.532, -0.801], [-4.807, 1.133, -0.801], [-1.602, -2.266, 0.801], [-3.205, -5.665, 0.801], [-4.807, -6.798, 0.801], [-3.205, -1.133, 0.801], [-4.807, 2.266, 0.801], [-6.409, -1.133, 0.801], [-8.012, -2.266, 0.801], [-6.409, 3.399, 0.801], [-4.807, -2.266, 0.801], [-6.409, -5.665, 0.801], [0.0, 0.0, 2.403], [-1.602, -3.399, 2.403], [-3.205, -4.532, 2.403], [-1.602, 1.133, 2.403], [-6.409, -4.532, 2.403], [-4.807, 1.133, 2.403], [-6.409, 0.0, 2.403], [-8.012, -3.399, 2.403], [-3.205, 0.0, 2.403], [-4.807, -3.399, 2.403], [-8.012, -2.266, 4.006], [-6.409, 3.399, 4.006], [-1.602, -2.266, 4.006], [-3.205, -5.665, 4.006], [-4.807, -2.266, 4.006], [-6.409, -5.665, 4.006], [-4.807, 2.266, 4.006], [-6.409, -1.133, 4.006], [-4.807, -6.798, 4.006], [-3.205, -1.133, 4.006], [-6.408, 0.003, 5.616], [-8.014, -3.399, 5.614], [-0.006, -0.002, 5.618], [-1.605, -3.413, 5.603], [-3.202, 0.002, 5.598], [-4.813, -3.408, 5.6], [-6.411, -4.535, 5.624], [-4.803, 1.142, 5.616], [-3.213, -4.544, 5.618], [-1.608, 1.135, 5.618], [-4.813, -2.23, 7.151], [-3.192, -1.166, 7.18], [-1.603, -2.276, 7.186], [-8.015, -2.247, 7.202], [-4.805, 2.308, 7.209], [-4.821, -6.799, 7.224], [-6.426, 3.384, 7.231], [-6.412, -1.135, 7.234], [-3.227, -5.687, 7.239], [-6.402, -5.645, 7.275], [-3.217, -0.015, 8.683], [-4.78, 1.107, 8.758], [-8.061, -3.412, 8.78], [-1.604, -3.456, 8.779], [-4.788, -3.301, 8.779], [-3.244, -4.518, 8.781], [-3.207, -9.056, 8.792], [-6.412, -0.005, 8.818], [-6.386, -4.472, 8.845], [-1.633, 1.118, 8.882], [-3.974, -1.946, 10.523], [-7.917, -5.75, 10.537], [-2.977, -7.203, 10.56], [-5.413, -6.554, 10.595], [-6.31, -1.211, 10.586], [-2.246, -4.893, 10.596], [-0.746, -0.418, 10.64], [-3.239, 0.338, 10.632], [-4.652, -4.32, 10.642], [-6.982, -3.488, 10.663], [-5.695, 1.081, 10.68], [-1.609, -2.556, 10.722], [-8.694, -4.202, 12.428], [-3.87, -5.735, 12.434], [-3.938, 1.81, 12.447], [-5.522, -2.737, 12.459], [-2.364, -1.137, 12.476], [-7.155, 0.349, 12.495], [-4.778, -0.457, 12.51], [-7.898, -1.937, 12.518], [-3.136, -3.433, 12.522], [-4.706, -7.964, 12.542], [-6.312, -5.023, 12.543], [-6.327, 2.633, 12.545], [-6.336, -1.192, 14.421], [-4.717, -4.222, 14.417], [-3.1, -7.223, 14.408], [-7.922, -5.724, 14.419], [-3.14, 0.328, 14.407], [-1.537, -2.676, 14.417], [-7.114, -3.466, 14.42], [-5.511, -6.484, 14.434], [-0.719, -0.414, 14.428], [-5.542, 1.082, 14.418], [-3.945, -1.941, 14.414], [-2.318, -4.956, 14.415], [-7.92, -1.942, 16.337], [-6.305, -4.981, 16.344], [-4.714, -7.984, 16.316], [-6.336, 2.603, 16.319], [-4.746, -0.433, 16.312], [-3.135, -3.449, 16.319], [-3.899, -5.729, 16.345], [-8.71, -4.203, 16.327], [-3.925, 1.83, 16.323], [-2.345, -1.175, 16.319], [-7.145, 0.332, 16.317], [-5.532, -2.712, 16.331], [-2.321, -4.957, 18.255], [-7.114, -3.464, 18.268], [-5.476, -6.514, 18.255], [-0.734, -0.409, 18.208], [-5.545, 1.079, 18.206], [-3.969, -1.938, 18.229], [-3.088, -7.244, 18.283], [-7.907, -5.717, 18.235], [-3.144, 0.336, 18.214], [-1.553, -2.687, 18.211], [-6.345, -1.189, 18.237], [-4.707, -4.219, 18.259]]}, "structure_relaxed_in_r2scan": {"lattice_angstrom": [[-6.409, 4.532, 0.0], [-3.205, -9.064, 0.0], [1.426, 2.436, 32.711]], "species": ["Ta", "Ni", "Ta", "Ni", "Ta", "Ta", "Ta", "Ni", "Ta", "Ni", "Ni", "Ni", "Ni", "Ni", "Ni", "Ni", "Ni", "Ni", "Ni", "Ni", "Ni", "Ni", "Ni", "P", "B", "P", "B", "P", "P", "B", "P", "B", "P", "B", "P", "P", "P", "P", "B", "P", "B", "B", "B", "B", "B", "P", "B", "P", "B", "P", "B", "P", "B", "P", "B", "P", "B", "P", "B", "P", "B", "P", "B", "P", "B", "P", "B", "P", "B", "P", "B", "P", "B", "P", "B", "P", "B", "P", "B", "P", "B", "P", "B", "P", "B", "P", "B", "P", "B", "P", "B", "P", "B", "P", "B", "P", "B", "P", "B", "P", "B", "P", "B", "P", "B", "P", "B", "P", "B", "P", "B", "P", "B", "P", "B", "P", "B", "P", "B", "P", "B", "P", "B", "P", "B", "P", "B", "B", "B", "B", "P", "P", "P", "P", "B", "P", "P", "P", "P", "B", "B", "B", "B", "P", "Ni", "Ni", "Ni", "Ni", "Ni", "Ni", "Ni", "Ni", "Ni", "Ni", "Ni", "Ni", "Ni", "Ni", "Ni", "Ni", "Ni", "Ni", "Ta", "Ta", "Ta", "Ta", "Ta", "Ta", "Ni", "Ni", "Ni", "Ni", "Ni", "Ni", "Ni", "Ni", "Ni", "Ni", "Ni", "Ni", "Ni", "Ni", "Ni", "Ni", "Ni", "Ni", "Ta", "Ta", "Ta", "Ta", "Ta", "Ta", "Ni", "Ni", "Ni", "Ni", "Ni", "Ni", "Ni", "Ni", "Ni", "Ni", "Ni", "Ni"], "cartesian_positions_angstrom": [[-7.778, 0.193, -12.701], [-3.875, -3.565, -12.607], [-4.475, 1.622, -12.554], [-5.335, -0.605, -12.566], [-4.562, -5.858, -12.546], [-9.317, -4.354, -12.529], [-6.234, -2.841, -12.53], [-8.599, -2.056, -12.513], [-2.9, -1.395, -12.507], [-2.072, 0.888, -12.504], [-6.943, -5.134, -12.505], [-6.856, 2.381, -12.265], [-7.147, -1.238, -10.718], [-2.993, -4.68, -10.718], [-4.721, -2.018, -10.688], [-6.028, -6.723, -10.686], [-3.482, 0.066, -10.668], [-5.12, 3.18, -10.616], [-7.766, -3.561, -10.594], [-1.112, -0.436, -10.579], [-3.646, -7.169, -10.572], [-5.421, -4.341, -10.584], [-5.759, 0.743, -10.438], [-1.425, -3.134, -10.438], [-7.994, -2.264, -8.85], [-6.426, -5.632, -8.844], [-4.798, -6.779, -8.798], [-3.254, -1.143, -8.841], [-3.184, -5.687, -8.797], [-4.865, 2.222, -8.822], [-6.339, -1.172, -8.723], [-1.63, -2.209, -8.745], [-6.43, 3.414, -8.737], [-4.803, -2.302, -8.691], [-8.001, -3.402, -7.254], [-1.62, 1.123, -7.249], [-4.808, 1.141, -7.229], [-1.61, -3.402, -7.197], [-3.231, 0.001, -7.22], [-4.801, -3.455, -7.195], [-6.422, -4.537, -7.192], [-6.411, 0.036, -7.186], [-3.195, -4.536, -7.184], [-3.203, -9.029, -7.198], [-4.809, -2.274, -5.607], [-6.415, -5.678, -5.606], [-4.811, 2.266, -5.612], [-6.409, -1.135, -5.606], [-1.606, -2.256, -5.605], [-3.203, -5.686, -5.609], [-4.816, -6.81, -5.622], [-3.213, -1.133, -5.616], [-8.005, -2.271, -5.623], [-6.407, 3.408, -5.608], [-3.205, 0.0, -4.006], [-4.807, -3.399, -4.006], [-6.409, -4.532, -4.006], [-4.807, 1.133, -4.006], [0.0, 0.0, -4.006], [-1.602, -3.399, -4.006], [-3.205, -4.532, -4.006], [-1.602, 1.133, -4.006], [-6.409, 0.0, -4.006], [-8.012, -3.399, -4.006], [-4.807, -6.798, -2.403], [-3.205, -1.133, -2.403], [-4.807, -2.266, -2.403], [-6.409, -5.665, -2.403], [-8.012, -2.266, -2.403], [-6.409, 3.399, -2.403], [-1.602, -2.266, -2.403], [-3.205, -5.665, -2.403], [-4.807, 2.266, -2.403], [-6.409, -1.133, -2.403], [-3.205, -4.532, -0.801], [-1.602, 1.133, -0.801], [-3.205, 0.0, -0.801], [-4.807, -3.399, -0.801], [-6.409, 0.0, -0.801], [-8.012, -3.399, -0.801], [0.0, 0.0, -0.801], [-1.602, -3.399, -0.801], [-6.409, -4.532, -0.801], [-4.807, 1.133, -0.801], [-1.602, -2.266, 0.801], [-3.205, -5.665, 0.801], [-4.807, -6.798, 0.801], [-3.205, -1.133, 0.801], [-4.807, 2.266, 0.801], [-6.409, -1.133, 0.801], [-8.012, -2.266, 0.801], [-6.409, 3.399, 0.801], [-4.807, -2.266, 0.801], [-6.409, -5.665, 0.801], [0.0, 0.0, 2.403], [-1.602, -3.399, 2.403], [-3.205, -4.532, 2.403], [-1.602, 1.133, 2.403], [-6.409, -4.532, 2.403], [-4.807, 1.133, 2.403], [-6.409, 0.0, 2.403], [-8.012, -3.399, 2.403], [-3.205, 0.0, 2.403], [-4.807, -3.399, 2.403], [-8.012, -2.266, 4.006], [-6.409, 3.399, 4.006], [-1.602, -2.266, 4.006], [-3.205, -5.665, 4.006], [-4.807, -2.266, 4.006], [-6.409, -5.665, 4.006], [-4.807, 2.266, 4.006], [-6.409, -1.133, 4.006], [-4.807, -6.798, 4.006], [-3.205, -1.133, 4.006], [-6.402, 0.005, 5.617], [-8.01, -3.399, 5.608], [0.001, -0.0, 5.615], [-1.601, -3.413, 5.606], [-3.199, 0.006, 5.596], [-4.81, -3.412, 5.594], [-6.41, -4.536, 5.623], [-4.798, 1.143, 5.616], [-3.212, -4.542, 5.613], [-1.601, 1.134, 5.619], [-4.808, -2.236, 7.143], [-3.189, -1.164, 7.176], [-1.595, -2.267, 7.187], [-8.008, -2.24, 7.185], [-4.794, 2.315, 7.214], [-4.819, -6.796, 7.222], [-6.418, 3.394, 7.234], [-6.404, -1.142, 7.226], [-3.217, -5.683, 7.233], [-6.393, -5.636, 7.276], [-3.204, -0.01, 8.673], [-4.782, 1.094, 8.738], [-8.052, -3.382, 8.749], [-1.579, -3.452, 8.766], [-4.763, -3.313, 8.764], [-3.215, -4.507, 8.756], [-3.187, -9.042, 8.784], [-6.402, -0.014, 8.804], [-6.385, -4.468, 8.852], [-1.632, 1.134, 8.888], [-3.973, -1.945, 10.513], [-7.922, -5.78, 10.5], [-2.98, -7.184, 10.544], [-5.417, -6.535, 10.617], [-6.323, -1.227, 10.571], [-2.247, -4.882, 10.579], [-0.757, -0.417, 10.616], [-3.238, 0.366, 10.625], [-4.657, -4.305, 10.65], [-6.994, -3.489, 10.658], [-5.714, 1.077, 10.661], [-1.611, -2.554, 10.713], [-8.698, -4.195, 12.412], [-3.881, -5.726, 12.452], [-3.94, 1.813, 12.462], [-5.528, -2.727, 12.48], [-2.384, -1.135, 12.46], [-7.157, 0.356, 12.511], [-4.791, -0.447, 12.477], [-7.911, -1.926, 12.496], [-3.136, -3.435, 12.499], [-4.705, -7.965, 12.522], [-6.323, -5.017, 12.52], [-6.329, 2.642, 12.513], [-6.341, -1.188, 14.416], [-4.723, -4.216, 14.416], [-3.102, -7.222, 14.408], [-7.931, -5.718, 14.411], [-3.146, 0.33, 14.401], [-1.541, -2.668, 14.41], [-7.122, -3.459, 14.419], [-5.514, -6.483, 14.434], [-0.724, -0.411, 14.425], [-5.542, 1.087, 14.414], [-3.952, -1.935, 14.411], [-2.325, -4.952, 14.418], [-7.924, -1.936, 16.345], [-6.308, -4.974, 16.343], [-4.718, -7.982, 16.321], [-6.341, 2.608, 16.333], [-4.75, -0.426, 16.317], [-3.141, -3.444, 16.324], [-3.906, -5.726, 16.343], [-8.71, -4.201, 16.324], [-3.93, 1.838, 16.323], [-2.351, -1.171, 16.315], [-7.148, 0.339, 16.312], [-5.538, -2.704, 16.333], [-2.325, -4.958, 18.256], [-7.117, -3.457, 18.278], [-5.486, -6.506, 18.264], [-0.747, -0.401, 18.213], [-5.544, 1.082, 18.221], [-3.964, -1.93, 18.238], [-3.087, -7.245, 18.292], [-7.91, -5.704, 18.255], [-3.146, 0.334, 18.233], [-1.561, -2.68, 18.225], [-6.349, -1.18, 18.249], [-4.715, -4.215, 18.264]]}}], "notes_on_the_results": {"notes": ["the search could add or remove atoms at the chemical potentials given, as if from a reservoir, and the interface energy includes what that gained; had the two crystals been their only source, with pure elements left over, the same cells would give 2.23 J/m², or less if those elements reacted in turn"]}, "run_times": ["structure search with the learned potential PET-MAD (204 atoms): 1,668 s on 16 vCPUs (AMD EPYC).", "r²SCAN relaxation in our DFT code (204 atoms): 404 s on 16 vCPUs (AMD EPYC).", "r²SCAN single point in our DFT code (204 atoms): 2,136 s on 16 vCPUs (AMD EPYC)."]}